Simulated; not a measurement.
{"formula": "Na2MgTeS4", "space_group": "Imma", "property": "refractive index and optical absorption", "method": {"name": "r²SCAN by independent particles, moved to HSE06's gap, without excitons, local fields, phonons or spin–orbit coupling", "program": "dft", "known_error": "In our tests on 54 crystals with direct gaps over 1.2 eV, it missed the refractive index measured below the gap by 3% on average, while Abbe numbers were about a quarter too high, and absorption near the edge was often only half the measured."}, "notes": ["If p, d or f levels of Te form a band edge, spin–orbit coupling mixes them, which can brighten a weak or forbidden transition, though not one that parity forbids.", "The onsets share the error of HSE06's gap. In our tests on 150 semiconductors to which it gave 1 to 4 eV, HSE06 missed the measured gap by 0.3 eV on average, and was up to about 1 eV too narrow in ionic ones.", "Coordinates of k are in the reciprocal axes of the conventional cell."], "caution": "Some of these results are doubtful; see the notes after them.", "values": {"refractive_index_at_long_wavelengths": 2.91, "electronic_permittivity": 8.46, "refractive_index_at_589_nm": 3.48, "refractive_index_at_589_nm_by_polarisation": {"along a": 3.81, "along b": 3.14, "along c": 3.45}, "birefringence_at_long_wavelengths": 0.263, "birefringence_at_589_nm": 0.665, "abbe_number": null, "onset_of_direct_absorption_at_1_per_μm_eV": 1.74, "onset_above_band_gap_eV": 0.65, "onset_of_direct_absorption_at_10_per_μm_eV": 2.31, "direct_absorption_at_589_nm_per_μm": 5.2, "efficiency_of_an_ideal_solar_cell_0.5_μm_thick_by_direct_absorption_percent": 15.2}, "structure": {"cell": {"a": 7.773, "b": 7.804, "c": 11.004}, "sites": [["Na", "4a", 0, 0, 0], ["Na", "4c", 0.25, 0.25, 0.25], ["Mg", "4b", 0, 0, 0.5], ["Te", "4d", 0.25, 0.25, 0.75], ["S", "8h", 0, 0.0128, 0.7418], ["S", "8i", 0.2297, 0.25, 0.5088]], "relaxed_in": "r²SCAN", "starting_structure": "a calculated one from the Alexandria database"}, "ground_state": {"method": "r²SCAN", "program": "dft", "energy_above_hull_meV_per_atom": 74, "magnetic_order": "none"}, "notes_on_the_results": {"notes": ["Every transition is moved up by 0.36 eV, which makes the least direct gap 1.71 eV, as in HSE06. The band gap in HSE06 is 1.09 eV, and without phonons nothing is absorbed between the two.", "The transition across r²SCAN's least direct gap, at the zone-boundary point k = (0, 0.5, 0.5), is weak: its Kane energy 2|p|²/m is 0.80 eV, as a mean over polarisations (0.00 along a, 0.44 along b and 2.0 along c). That is summed over the 2 transitions within about 0.03 eV of the lowest. The first transition at that point whose mean Kane energy is 1 eV or more lies 1.11 eV higher.", "The polarisations' onsets lie close together: their spread, from where one reaches 1 per μm to where all do, is 0.05 eV.", "Up to 9 eV, the mean ε₂, smoothed by 0.1 eV, has peaks of 15 at 3.7 eV and 6.7 at 7.9 eV.", "Light of 589 nm lies above the direct gap, so the index there is the real part of a complex one, which we haven't tested and which can change fast with the wavelength. The mean index rises by 0.4789 from 656 to 486 nm, for an Abbe number of 5.2, which doesn't count, since the crystal absorbs at or near those wavelengths.", "Sunlight (AM1.5G) offers 44.4 mA/cm² above the band gap of 1.09 eV, of which a film 500 nm thick on a mirror, with no reflection at its front, absorbs 21.2 by direct transitions. With only the radiative loss of a perfect absorber with that gap, a film's efficiency would be 15.2%. With so indirect a gap a real film also absorbs with a phonon's help, as silicon does, and could be far more efficient.", "Spin–orbit coupling, which is left out, narrows the least direct gap by 0.06 eV, and may move the onsets by as much.", "The remaining notes are on the crystal's structure and ground state.", "Without spin–orbit coupling, a narrow gap in r²SCAN of a compound of Sb, Te, Hg or Tl can be too wide as well as too narrow."]}, "run_times": {"this_property": ["HSE06 single point with band energies (16 atoms, 48 k-points, bands at 5 k-points): 26 s on 16 vCPUs (Intel Xeon).", "r²SCAN single point with independent-particle optics (16 atoms, 5×5×5 k-mesh, 132 bands, k·p interpolation between the k-points): 69 s on 4 vCPUs (Intel Xeon).", "r²SCAN single point with independent-particle optics (16 atoms, 5×5×5 k-mesh, 1 k-point for the optics, 23 empty bands): 24 s on 4 vCPUs (Intel Xeon).", "Together these used 13 vCPU-minutes."]}}